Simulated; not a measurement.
{"formula": "Pd3Au4Bi", "space_group": "Immm", "property": "relaxed structure and formation energy", "method": {"name": "r²SCAN", "program": "dft", "known_error": "On alloys and other crystals with few anions or none in our tests, it missed measured formation enthalpies by 0.05 eV per atom and volumes by 1.5% on average. Its competing phases and elements may have used any of our builds. Put on one zero, their energies agreed within 0.13 meV per atom in nine of ten, but about one magnetic run in fifty ended in another state."}, "notes": ["A learned potential took the relaxation's first steps, and DFT finished it. No distortion of lower symmetry was looked for, except any that an order of spins or orbitals brings, so the crystal may be unstable against one.", "The values with spin–orbit coupling rest on a further run, with no atom moved. All the others leave it out. In our tests on four compounds of Pb, formation energies lay 0.12 eV per atom below measured enthalpies on average without the coupling, and 0.03 below with it.", "The hull is built from a list of measured and predicted phases of these elements, in the same method. Most of those were relaxed by a learned potential and then loosely by DFT, which in a few left the potential's cell as it was.", "In our tests the cohesive energies of 22 transition metals missed by 0.4 eV per atom on average, and a compound carries its elements' errors in proportion.", "Without spin–orbit coupling, which lowers free atoms of Tl, Pb, Bi and Po, the cohesive energy is too high.", "The states at the Fermi level are averaged over about 0.1 eV.", "A label such as Pd1 counts that element's sites, in the structure's order.", "The formation energy is relative to fcc Pd (ferromagnetic in r²SCAN, unlike the real metal; the moments lower that metal by about 10 meV per Pd atom), fcc Au and rhombohedral Bi.", "Our list of phases has no other structure of this formula, so none was compared."], "structure": {"cell": {"a": 4.731, "b": 4.903, "c": 12.217}, "sites": [["Pd", "2a", 0, 0, 0], ["Pd", "4j", 0.5, 0, 0.3744], ["Au", "4i", 0, 0, 0.2421], ["Au", "4j", 0.5, 0, 0.1297], ["Bi", "2c", 0.5, 0.5, 0]], "relaxed_in": "r²SCAN", "before_relaxation": {"source": "a calculated one from the Alexandria database", "space_group": "Immm", "cell": {"a": 4.786, "b": 4.943, "c": 12.325}, "sites": [["Pd", "2a", 0, 0, 0], ["Pd", "4j", 0.5, 0, 0.3747], ["Au", "4i", 0, 0, 0.2423], ["Au", "4j", 0.5, 0, 0.1295], ["Bi", "2c", 0.5, 0.5, 0]]}}, "values": {"formation_energy_eV_per_atom": -0.068, "energy_above_hull_meV_per_atom": 87, "cohesive_energy_eV_per_atom": 3.6, "band_gap_eV": 0.0, "states_at_fermi_level_per_eV_per_atom": 0.45, "unenhanced_sommerfeld_coefficient_mJ_per_K2_per_mol_of_atoms": 1.07, "density_g_per_cm3": 15.42, "volume_Å3_per_atom": 17.71, "magnetic_order": "none", "formation_energy_with_spin_orbit_eV_per_atom": -0.037, "band_gap_with_spin_orbit_eV": 0.0, "states_at_fermi_level_with_spin_orbit_per_eV_per_atom": 0.46, "dimensions_of_bonding": 3, "is_polar": false, "nearest_neighbours_Å": {"Au–Au": 2.74, "Pd–Bi": 2.82, "Pd–Au": 2.83}, "neighbours": {"Pd1": "6 Au (4 at 2.85 and 2 at 2.96 Å) and 4 Pd at 2.89 Å", "Pd2": "2 Bi at 2.82 Å, 5 Au (2 at 2.83, 2 at 2.87 and 1 at 2.99 Å) and 3 Pd (2 at 2.89 and 1 at 3.07 Å)", "Au1": "4 Au (2 at 2.74 and 2 at 2.91 Å), 5 Pd (2 at 2.83, 2 at 2.87 and 1 at 2.96 Å) and 1 Bi at 3.15 Å", "Au2": "5 Au (2 at 2.74, 2 at 2.91 and 1 at 3.17 Å), 3 Pd (2 at 2.85 and 1 at 2.99 Å) and 2 Bi at 2.92 Å", "Bi": "4 Pd at 2.82 Å and 6 Au (4 at 2.92 and 2 at 3.15 Å)"}, "lowest_mixture_of_other_formulas": [{"formula": "Pd3Au8", "space_group": "C2/m", "share_of_atoms": 0.688, "formation_energy_eV_per_atom": -0.099, "structure_is_from": "Alexandria"}, {"formula": "PdBi", "space_group": "P6_3/mmc", "share_of_atoms": 0.167, "formation_energy_eV_per_atom": -0.298, "structure_is_from": "the Materials Project"}, {"formula": "Pd5Bi2", "space_group": "C2/m", "share_of_atoms": 0.146, "formation_energy_eV_per_atom": -0.256, "structure_is_from": "the Materials Project"}], "energy_above_that_mixture_meV_per_atom": 87}, "notes_on_the_results": {"notes": ["No lower state came from starting with parallel spins."]}, "run_times": {"relaxation_and_ground_state": ["The learned potential PET-MAD, first guess at the structure, which DFT may not use (8 atoms): 12 s on 4 vCPUs (AMD EPYC).", "r²SCAN single point, 5 runs (8 atoms): from 11 s (200 k-points, light settings) to 34 s (768 k-points) on 4 vCPUs (Intel Xeon), summing to 94 s.", "r²SCAN relaxation (8 atoms, 256 k-points, 7 steps): 20 s on 16 vCPUs (Intel Xeon).", "r²SCAN single point with band energies (8 atoms, 320 k-points, bands at 258 k-points): 33 s on 16 vCPUs (Intel Xeon).", "r²SCAN single point with density of states (8 atoms, 144 k-points, 1,152-point k-mesh for the density of states): 45 s on 4 vCPUs (Intel Xeon).", "r²SCAN+SOC single point with density of states (8 atoms, 144 k-points, 1,152-point k-mesh for the density of states): 74 s on 16 vCPUs (Intel Xeon).", "Together these used 44 vCPU-minutes."]}}